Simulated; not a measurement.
{"formula": "LiP5", "space_group": "Pna2_1", "property": "dielectric response", "method": {"name": "r²SCAN perturbation theory, at 0 K", "program": "dft", "known_error": "In our tests against measurements, in r²SCAN, electronic permittivities of main-group and closed-shell compounds were typically 4% too high (65 crystals), and static ones under 20 were 4% off (85, mostly measured at room temperature)."}, "notes": ["The indices and the reflectance, at normal incidence, hold well below the gap and above the vibrations, and the polarisability is by Clausius and Mossotti's relation. A single permittivity is a mean over directions, and the single index and the reflectance follow from the mean electronic permittivity. The principal indices are listed lowest first, and the birefringence is their spread.", "Tensors have x along a and y in the plane of a and b, and a Born tensor is that of the atom at its site's listed position, with a row for each direction of the field. An element's sites are numbered in the structure's order.", "The listed frequencies are harmonic, at Γ and transverse, with each degenerate set given once. Stability away from Γ wasn't calculated.", "The static permittivity is for a cell that keeps its shape, so it leaves out any part from a piezoelectric strain.", "The remaining notes are on the crystal's structure and ground state.", "The gap in r²SCAN is typically 20 to 30% too narrow, by our tests."], "caution": "Some of these results are doubtful; see the notes after them.", "structure": {"cell": {"a": 10.52, "b": 6.689, "c": 6.588}, "sites": [["Li", "4a", 0.0781, 0.0373, 0], ["P", "4a", 0.0854, 0.5836, 0.3738], ["P", "4a", 0.0927, 0.5953, 0.858], ["P", "4a", 0.1304, 0.1105, 0.6306], ["P", "4a", 0.1915, 0.4459, 0.1154], ["P", "4a", 0.1919, 0.4214, 0.6154]], "relaxed_in": "r²SCAN", "starting_structure": "a measured one from the Crystallography Open Database"}, "values": {"static_permittivity": 14.1, "electronic_permittivity": 9.45, "ionic_permittivity": 4.64, "refractive_index": 3.07, "principal_refractive_indices": [2.949, 3.115, 3.154], "birefringence": 0.205, "reflectance_below_the_gap": 0.259, "electronic_polarisability_Å3_per_formula_unit": 20.4, "static_permittivity_tensor": [[11.6, 0, 0], [0, 18.6, 0], [0, 0, 12.1]], "electronic_permittivity_tensor": [[9.71, 0, 0], [0, 8.7, 0], [0, 0, 9.95]], "born_charges_e": [{"site": "Li", "mean": 1.29, "tensor": [[1.4, 0.09, -0.12], [0.11, 1.5, -0.1], [0.05, -0.01, 0.97]]}, {"site": "P1", "mean": -0.32, "tensor": [[-0.09, 0.42, 0], [0.01, -0.55, 0.02], [0.04, -0.21, -0.33]]}, {"site": "P2", "mean": -0.26, "tensor": [[-0.12, 0.36, -0.03], [-0.03, -0.45, -0.13], [-0.03, 0.18, -0.2]]}, {"site": "P3", "mean": -1.18, "tensor": [[-1.2, 0.39, -0.05], [0.02, -1.3, -0.02], [-0.15, 0.05, -1.05]]}, {"site": "P4", "mean": 0.18, "tensor": [[0.41, -0.2, -0.02], [0.46, -0.09, 0.01], [-0.15, -0.04, 0.22]]}, {"site": "P5", "mean": 0.29, "tensor": [[-0.41, -0.58, 0.12], [0.02, 0.88, 0.02], [0.04, -0.05, 0.39]]}], "infrared_active_frequencies_cm-1": [71, 75, 85, 93, 96, 110, 119, 127, 127, 137, 150, 164, 172, 177, 187, 191, 196, 199, 204, 227, 233, 237, 252, 259, 281, 282, 292, 353, 357, 361, 396, 396, 397, 401, 411, 414, 425, 428, 429, 432, 434, 435, 440, 446, 453, 459, 463, 464, 483, 486, 495], "permittivity_that_each_adds": [0.2, 0.13, 0.2, 0.26, 1.92, 0.5, 0.01, 0.01, 0.05, 0.0, 0.04, 0.01, 0.01, 0.38, 0.02, 0.11, 0.01, 0.0, 0.01, 0.01, 0.01, 0.0, 0.07, 0.0, 0.01, 0.18, 0.06, 0.03, 0.06, 0.18, 0.0, 0.0, 0.0, 0.01, 0.01, 0.0, 0.01, 0.01, 0.0, 0.01, 0.0, 0.0, 0.05, 0.0, 0.0, 0.01, 0.0, 0.0, 0.02, 0.01, 0.0], "other_optical_frequencies_cm-1": [54, 96, 115, 140, 166, 192, 199, 207, 223, 297, 353, 395, 411, 424, 436, 455, 472, 490], "highest_polar_longitudinal_frequency_cm-1": 495}, "ground_state": {"method": "r²SCAN", "program": "dft", "energy_above_hull_meV_per_atom": 13, "magnetic_order": "none"}, "notes_on_the_results": {"notes": ["The k-mesh may be coarse for the vibrations. It wasn't refined further, since a small error in their forces would change the static permittivity by under 4%.", "Of the 4.64 that the ions add to the mean permittivity, 1.92 comes from the vibration at 96 cm⁻¹ (kinetic energy 56% Li and 44% P), 0.50 from that at 110 cm⁻¹ (85% P and 15% Li) and 0.38 from that at 177 cm⁻¹ (82% P and 18% Li). The lowest vibration that adds 0.1 or more is at 71 cm⁻¹ (86% P and 14% Li), and adds 0.20. The polar vibrations' mean frequency, weighted by what each adds and taken over inverse squares, is 108 cm⁻¹.", "The lowest optical vibration's kinetic energy is 60% P and 40% Li, and the highest one's 99% P."]}, "run_times": {"this_property": ["r²SCAN DFPT Γ-point phonons, permittivity and Born charges with their ground state (24 atoms, 36 k-points, further k-points of its own for the field's response): 2.0 min on 16 vCPUs (AMD EPYC)."]}}